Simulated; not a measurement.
{"defect": "interstitial H", "place": "1.7 Å into the 4H-SiC from interface 1, the Si face, (0001), of 4H-SiC under SiO₂", "stack": "SiO₂ on the polar faces of 4H-SiC (model 3)", "series": ["interstitial H in a stack of SiO₂ on the polar faces of 4H-SiC (model 3), by its depth at interface 1, the Si face, (0001), of 4H-SiC under SiO₂"], "model": "The clean cell has 280 atoms and is 11.1 × 11.1 Å in the plane. It repeats 15 Å of 4H-SiC and 12 Å of amorphous SiO₂, with no vacuum. In the plane the 4H-SiC has r²SCAN's lattice constant (a = 3.078 Å). The film is one small, fully bonded network of about 2.2 g/cm³, which stands in for the glass. Interface 1 has 11 Si–O bonds to the film, with one C adatom on a hollow between three Si (the H3 site). Interface 2 has six C–Si and three C–O bonds to the film. The cell is one of 48 networks that were annealed by switching bonds under a model of springs, with eight H atoms on chosen sorts of site. The learned potential PET-MAD relaxed the lowest, and r²SCAN chose among eight for a low energy, a clean gap, a small field in the channel and a usual density. The cell was aged until 47 anneals and pushes with PET-MAD proposed nothing that r²SCAN put 0.01 eV lower. r²SCAN then relaxed its atoms and its period. A real interface has many local structures, and this is only one.", "method": "Plane-wave PAW DFT in our DFT code, with waves that fade out about a cutoff of 510 eV and end at 561, the one k-point (¼, ¼, ¼) and 0.01 eV of Gaussian smearing. The meta-GGA r²SCAN and the screened hybrid HSE06 each relaxed all the atoms, at a fixed lattice. The learned potential PET-MAD, which knows no charge, relaxed 62 starts near this site and proposed 19 forms. Rough neutral single points, and then the relaxed states' orbitals, suggested which charges could be stable with the Fermi level between about -1.6 and 4.7 eV on HSE06's scale below. No charge past ±4 was tried, nor past ±2 in a cell that differs from the clean one only by an O atom or an added H. r²SCAN relaxed the likeliest forms, and some that were built by rule, with the charge +1, 0 or −1. In each charge that it held, it also relaxed any new form among the lowest two that another learned potential found from those forms and 32 or more distortions. That search had two rounds, whose starts and forms are counted together, repeats included. The second had more and other distortions, and handed up to twice as many forms to r²SCAN. HSE06 relaxed the lowest of them and further starts, with the charge +1, 0 or −1. Each charge's lowest state was then solved again, in every functional, with a free spin and a search for lower electronic states. A charge counts only if it stays at the defect. Its periodic images are removed by this study's own solution of Komsa and Pasquarello's model, with a Gaussian charge and a fitted dipole between layers of calculated permittivity, lined up at the far atoms. As a check, HSE06 relaxed each state again in a cell of twice the area, without that search. A layer's band edges are calculated apart, in the same functional on a k-mesh, and lined up by the potential at its inner atoms. They are the bulk material's, and lack a thin layer's confinement, though a monolayer's are those of the lone sheet. A crystal's have r²SCAN's shift from spin–orbit coupling, which nothing else has, and a glass's lie in the tails of its bands. No energy has vibrations or temperature.", "known_errors": "Against 10 measured levels of dangling bonds at Si and SiC under SiO₂, HSE06 was 0.58 eV off on average (28% of the gap). That failed our check, as it did no better between like cases than predicting no change. On Si its +1/0 levels were on average 0.31 eV too low (28%), and its 0/−1 levels 0.13 eV too high (12%). On SiC those of a C adatom over a second-layer C, which may not be the measured centre, were 2.01 eV too high (62%). On the hollow site, which was tried afterwards, its +1/0 level was 0.43 eV too low (13%), and its 0/−1 level 0.92 eV too high (28%). Against 46 measured levels of main-group defects in bulk crystals, placed in the middle of such stacks' channels, HSE06 gave a value for 43, and was 0.13 eV off on average (7% of the gap). That missed our marks, but beat predicting no change between like cases. Against 24 measured levels of transition metals placed likewise, HSE06 was 0.18 eV off on average (13% of the gap). That passed our check. Against 9 measured levels in insulators, which are less surely assigned, HSE06 gave a value for 7, and was 0.54 eV off on average (8% of the insulator's calculated gap), mostly too low. That missed our marks, but beat predicting no change between like cases. Against 36 measured valence offsets at insulators, HSE06 was 0.73 eV off on average (36% of their size), mostly too low. That missed our marks, but beat predicting no change between like cases. HSE06's isotropic hyperfine couplings were a median of 22% from 9 measured ones. That missed our marks, but beat predicting no change between like cases. This stack's HSE06 barrier for holes from 4H-SiC into amorphous SiO₂, at its (0001) face, is 0.30 eV (11%) under the median of 4 laboratories' measurements, which span 1.1 eV. This stack's HSE06 barrier for electrons from the valence edge of 4H-SiC into amorphous SiO₂, at its (0001) face, is 1.05 eV (18%) under one laboratory's measurement. A 4×4 k-mesh moved r²SCAN's formation energies of seven defects by up to 0.03 eV (about 1%) in a stack on Si that is 12 Å wide, and a Si vacancy's by 0.18 eV (about 5%) in one of 11 Å. The search for forms had one round unless the method says two, and it can miss a lower one, above all in a glass. After one round, a harder search put some charge over 0.1 eV lower in r²SCAN in 18 of 70 random defects, by 0.55 eV on average (19% of those formation energies) and up to 1.3. After two, a third round did so in 8 of 50 others, by 0.47 eV on average (23% of those formation energies) and up to 1.0. A state with fewer than two unpaired electrons had our DFT code's light search for lower electronic states, and its standard one lowered none of 180 such states. In 139 defects, VASP's r²SCAN levels on the same structures differed by 0.02 eV on average (0.8% of the first layer's HSE06 gap).", "conventions": "Edges, levels and orbitals count from each functional's own valence edge of 4H-SiC, where that layer comes nearest to the defect. A formation energy has the Fermi level there, and exchanges atoms with H₂ molecules. Atoms keep their numbers in the clean stack. The near atoms' places count from the defect's centre, with z across the layers. Each is at its periodic image nearest that, so a bond may cross the cell's edge. An IAO charge is an atom's charge in our DFT code's intrinsic atomic orbitals. A distortion includes any shift of whole layers against each other, which so small a cell can exaggerate.", "band_edges_eV": {"HSE06": {"4H-SiC": {"valence": 0.0, "conduction": 3.13}, "amorphous SiO₂": {"valence": -2.5, "conduction": 4.97}}, "HISS": {"4H-SiC": {"valence": 0.0, "conduction": 3.67}, "amorphous SiO₂": {"valence": -2.87, "conduction": 5.67}}, "TASK": {"4H-SiC": {"valence": 0.0, "conduction": 2.96}, "amorphous SiO₂": {"valence": -2.29, "conduction": 6.21}}, "r²SCAN": {"4H-SiC": {"valence": 0.0, "conduction": 2.6}, "amorphous SiO₂": {"valence": -2.06, "conduction": 4.3}}, "G₀W₀ from HSE06, in the bulk crystal, on HSE06's scale, with no like correction to the defect's levels": {"known_error": "G₀W₀'s edges aren't shown to be better than the hybrids'. It has no vertex terms or vibrations, its gap of Si is 1.41 eV, or 26% over the 1.12 measured at room temperature, and a start from r²SCAN made seven crystals' gaps 6 to 15% narrower.", "4H-SiC": {"valence": -0.68, "conduction": 3.01}}}, "lowest held charges as the Fermi level rises through the gap of 4H-SiC": {"HSE06": ["+1", "−1"], "HISS": ["+1", "−1"], "TASK": ["+1", "−1"], "r²SCAN": ["+1", "−1"]}, "charge_transition_levels": [{"charges": "+1/0", "eV": {"HSE06": 2.45, "HISS": 2.84, "TASK": 2.21, "r²SCAN": 1.95}, "against 4H-SiC": {"in the gap": ["HSE06", "HISS", "TASK", "r²SCAN"]}, "in_HSE06": {"both_charges_can_be_the_lowest": false, "mass_weighted_distortion_angstrom_root_u": 2.5, "note": "The two charges differ in their bonds, so the distortion and any relaxation energy include that rebonding, which may have a barrier.", "from the edges of 4H-SiC, eV": {"over_valence": 2.45, "under_conduction": 0.69}, "from the edges of amorphous SiO₂, eV": {"over_valence": 4.95, "under_conduction": 2.52}, "at the fixed atoms of charge +1": {"vertical_level_eV": 3.03, "relaxation_energy_eV": 0.58}, "at the fixed atoms of charge 0": {"vertical_level_eV": 1.69, "relaxation_energy_eV": 0.76}, "eV in a cell of twice the area": 2.4}}, {"charges": "+1/−1", "eV": {"HSE06": 1.95, "HISS": 2.33, "TASK": 1.7, "r²SCAN": 1.57}, "against 4H-SiC": {"in the gap": ["HSE06", "HISS", "TASK", "r²SCAN"]}, "in_HSE06": {"both_charges_can_be_the_lowest": true, "mass_weighted_distortion_angstrom_root_u": 5.1, "note": "The two charges differ in their bonds, so the distortion and any relaxation energy include that rebonding, which may have a barrier.", "from the edges of 4H-SiC, eV": {"over_valence": 1.95, "under_conduction": 1.18}, "from the edges of amorphous SiO₂, eV": {"over_valence": 4.45, "under_conduction": 3.02}, "eV in a cell of twice the area": 1.93}}, {"charges": "0/−1", "eV": {"HSE06": 1.46, "HISS": 1.82, "TASK": 1.19, "r²SCAN": 1.19}, "against 4H-SiC": {"in the gap": ["HSE06", "HISS", "TASK", "r²SCAN"]}, "in_HSE06": {"both_charges_can_be_the_lowest": false, "mass_weighted_distortion_angstrom_root_u": 5.9, "note": "The two charges differ in their bonds, so the distortion and any relaxation energy include that rebonding, which may have a barrier.", "from the edges of 4H-SiC, eV": {"over_valence": 1.46, "under_conduction": 1.68}, "from the edges of amorphous SiO₂, eV": {"over_valence": 3.96, "under_conduction": 3.51}, "at the fixed atoms of charge −1": {"vertical_level_eV": 0.38, "relaxation_energy_eV": 1.07}, "eV in a cell of twice the area": 1.46}}], "U = E(q+1) + E(q−1) − 2E(q), in eV, by q": {"0": {"HSE06": -0.99, "HISS": -1.02, "TASK": -1.02, "r²SCAN": -0.77}}, "charge_states": [{"charge": "+1", "formation_energy_eV": {"HSE06": 0.09, "HISS": -0.21, "r²SCAN": 0.46}, "in_HSE06": {"net_spin_moment_mu_B": 0, "atoms": [{"atom": "H281", "bonds_angstrom": {"C155": 1.114}, "iao_charge": 0.12}, {"atom": "Si140", "bonds_angstrom": {"C127": 1.806, "C128": 1.806, "C123": 1.812}, "bond_angles_degrees": [118.3, 118.9, 120.4], "iao_charge": 1.16, "iao_charge_in_the_clean_stack": 1.05}, {"atom": "C155", "bonds_angstrom": {"H281": 1.114, "Si173": 1.892, "Si171": 1.895, "Si168": 1.913}, "bond_angles_degrees": [89.7, 95.5, 109.5, 116.6, 117.9, 119.4], "iao_charge": -0.95, "iao_charge_in_the_clean_stack": -1.07}], "new_bonds_angstrom": {"C155–H281": 1.11}, "broken_bonds_angstrom": {"Si140–C155": 2.9}, "largest_move_of_a_host_atom_angstrom": {"within 5 Å": 0.54, "beyond": 0.21}, "localised_orbitals": [{"eV": 2.89, "spin": "both", "filling": 0.0, "share_on_the_near_atoms": 0.51, "largest_shares": {"Si140": 0.19, "H281": 0.09, "C155": 0.07, "C128": 0.03}}], "included_correction_for_periodic_images_eV": 0.06, "near_atoms_angstrom": {"H281": [-0.24, -0.11, -0.16], "C155": [0.06, 0.04, 0.9], "Si140": [0.12, 0.09, -2.0], "Si173": [1.89, 0.52, 0.99], "Si168": [-0.41, -1.78, 1.27], "Si171": [-1.2, 1.42, 1.25], "C123": [-1.62, -0.39, -2.15], "C127": [1.39, -1.17, -2.19], "C128": [0.53, 1.85, -2.14], "C152": [-2.06, -2.1, 0.4], "C153": [-2.84, 0.87, 0.46], "C154": [1.0, -2.84, 0.56], "C158": [3.05, -0.65, 0.18], "C161": [2.23, 2.25, 0.33], "C156": [-0.7, 3.08, 0.52], "Si137": [-2.03, -2.12, -1.49], "Si138": [-2.87, 0.87, -1.45]}}, "change of HSE06's formation energy in a cell of twice the area, eV": 0.03, "higher_forms_without_the_electronic_search": {"r²SCAN": [{"eV_higher": 0.4, "net_spin_moment_mu_B": 0, "new_bonds_angstrom": {"C155–H281": 1.12, "Si168–H281": 1.71}, "broken_bonds_angstrom": {"C155–Si168": 2.66}}, {"eV_higher": 0.46, "net_spin_moment_mu_B": 0, "new_bonds_angstrom": {"C153–H281": 1.11, "Si171–H281": 1.72}, "broken_bonds_angstrom": {"C153–Si171": 2.68}}, {"eV_higher": 0.49, "net_spin_moment_mu_B": 0, "new_bonds_angstrom": {"Si137–H281": 1.76, "C152–H281": 1.11}}]}}, {"charge": "0", "formation_energy_eV": {"HSE06": 2.54, "HISS": 2.63, "r²SCAN": 2.41}, "in_HSE06": {"net_spin_moment_mu_B": 1, "atoms": [{"atom": "H281", "bonds_angstrom": {"C155": 1.18, "Si140": 1.79}, "bond_angles_degrees": [170.9], "iao_charge": 0.11}, {"atom": "Si140", "bonds_angstrom": {"H281": 1.79, "C127": 1.852, "C123": 1.853, "C128": 1.854}, "bond_angles_degrees": [98.2, 104.4, 105.6, 114.5, 115.2, 116.1], "iao_charge": 0.8, "iao_charge_in_the_clean_stack": 1.05}, {"atom": "C155", "bonds_angstrom": {"H281": 1.18, "Si171": 1.873, "Si168": 1.878, "Si173": 1.88}, "bond_angles_degrees": [91.2, 91.5, 93.0, 118.9, 119.7, 121.0], "iao_charge": -1.01, "iao_charge_in_the_clean_stack": -1.07}], "new_bonds_angstrom": {"Si140–H281": 1.79, "C155–H281": 1.18}, "broken_bonds_angstrom": {"Si140–C155": 2.96}, "largest_move_of_a_host_atom_angstrom": {"within 5 Å": 0.68, "beyond": 0.31}, "hirshfeld_spins": {"Si140": 0.33, "C155": 0.2, "H281": 0.07}, "hyperfine_couplings_MHz": [{"atom": "Si140", "isotope": "Si-29", "isotropic": -358.6, "principal_values": [-488.0, -294.0, -293.9]}, {"atom": "C155", "isotope": "C-13", "isotropic": 90.1, "principal_values": [63.2, 63.4, 143.6]}, {"atom": "H281", "isotope": "H-1", "isotropic": -76.0, "principal_values": [-116.9, -116.2, 5.2]}, {"atom": "C127", "isotope": "C-13", "isotropic": 17.4, "principal_values": [14.3, 14.6, 23.4]}], "localised_orbitals": [{"eV": 1.91, "spin": "up", "filling": 1.0, "share_on_the_near_atoms": 0.78, "largest_shares": {"Si140": 0.23, "H281": 0.18, "C155": 0.18, "C128": 0.05}}], "included_correction_for_periodic_images_eV": 0.0, "near_atoms_angstrom": {"H281": [0.0, 0.0, 0.0], "C155": [0.08, 0.05, 1.18], "Si140": [0.11, 0.09, -1.78], "Si168": [-0.41, -1.76, 1.32], "Si173": [1.9, 0.52, 1.08], "Si171": [-1.2, 1.41, 1.3], "C123": [-1.64, -0.39, -2.18], "C127": [1.39, -1.17, -2.23], "C128": [0.53, 1.85, -2.17], "C152": [-2.05, -2.09, 0.41], "C153": [-2.84, 0.86, 0.46], "C154": [0.99, -2.83, 0.56], "C158": [3.03, -0.64, 0.19], "C161": [2.23, 2.24, 0.35], "C156": [-0.7, 3.07, 0.53], "Si137": [-2.03, -2.1, -1.5], "Si138": [-2.86, 0.85, -1.46]}}, "change of HSE06's formation energy in a cell of twice the area, eV": -0.02, "higher_forms_without_the_electronic_search": {"r²SCAN": [{"eV_higher": 0.22, "net_spin_moment_mu_B": 1, "new_bonds_angstrom": {"C155–H281": 1.16, "Si168–H281": 1.66}, "broken_bonds_angstrom": {"C155–Si168": 2.78}}, {"eV_higher": 0.39, "net_spin_moment_mu_B": 1, "new_bonds_angstrom": {"C155–H281": 1.08}, "broken_bonds_angstrom": {"C155–Si171": 2.97}}, {"eV_higher": 0.52, "net_spin_moment_mu_B": 1}]}}, {"charge": "−1", "formation_energy_eV": {"HSE06": 3.99, "HISS": 4.45, "r²SCAN": 3.6}, "in_HSE06": {"net_spin_moment_mu_B": 0, "atoms": [{"atom": "H281", "bonds_angstrom": {"Si171": 1.781, "Si140": 1.801, "Si141": 1.807}, "bond_angles_degrees": [109.8, 110.5, 111.9], "iao_charge": -0.31}], "new_bonds_angstrom": {"Si140–H281": 1.8, "Si141–H281": 1.81, "Si171–H281": 1.78}, "largest_move_of_a_host_atom_angstrom": {"within 5 Å": 0.09, "beyond": 0.05}, "localised_orbitals": [{"eV": 0.63, "spin": "both", "filling": 1.0, "share_on_the_near_atoms": 0.7, "largest_shares": {"H281": 0.27, "C128": 0.06, "C155": 0.06, "C156": 0.05}}], "included_correction_for_periodic_images_eV": 0.09, "near_atoms_angstrom": {"C155": [0.12, 0.01, 0.55], "Si140": [0.04, 0.14, -1.41], "H281": [-1.13, 1.35, -0.77], "Si171": [-1.13, 1.37, 1.01], "Si168": [-0.38, -1.72, 1.12], "Si173": [1.86, 0.51, 0.94], "C123": [-1.62, -0.41, -2.14], "C127": [1.35, -1.13, -2.14], "C128": [0.56, 1.82, -2.14], "C152": [-2.07, -2.1, 0.37], "C153": [-2.9, 0.86, 0.48], "C154": [1.02, -2.85, 0.52], "C158": [3.08, -0.64, 0.18], "C161": [2.24, 2.26, 0.33], "C156": [-0.69, 3.15, 0.54], "Si138": [-2.82, 0.87, -1.44], "Si137": [-2.04, -2.11, -1.52], "Si141": [-0.74, 2.99, -1.4]}}, "change of HSE06's formation energy in a cell of twice the area, eV": -0.02, "higher_forms_without_the_electronic_search": {"r²SCAN": [{"eV_higher": 1.21, "net_spin_moment_mu_B": 0, "new_bonds_angstrom": {"Si140–H281": 1.43}, "broken_bonds_angstrom": {"Si140–C155": 3.28}}]}}], "agreement_of_the_functionals": {"formation_energies_of_one_sign": "2 of 3"}, "run_times": ["r²SCAN relaxation in our DFT code, 18 runs (280 to 281 atoms): 40 to 478 s each on 16 vCPUs (AMD EPYC, Intel Xeon, Intel Xeon 6975P-C).", "search of the defect's forms with the learned potential PET-MAD, 2 runs (281 atoms): 438 to 450 s each on 16 vCPUs (AMD EPYC, Intel Xeon).", "r²SCAN single point with a search for lower states in our DFT code, 4 runs (280 to 281 atoms): 90 to 404 s each on 16 vCPUs (AMD EPYC, Intel Xeon).", "r²SCAN rough single points on the proposed forms in our DFT code, 6 runs (281 atoms): 38 to 123 s each on 16 vCPUs (AMD EPYC, Intel Xeon, Intel Xeon 6975P-C).", "r²SCAN relaxation in our DFT code (281 atoms): 15 s on one H100.", "relaxations with a learned potential, and not DFT, 6 runs (281 atoms): 8 to 16 s each on one shared H100.", "HSE06 relaxation in our DFT code, 5 runs (280 to 281 atoms): 232 to 650 s each on 16 vCPUs (AMD EPYC, AMD EPYC 9755, Intel Xeon).", "HSE06 single point with a search for lower states in our DFT code (280 atoms): 31 s on one H200.", "HSE06 single point with a search for lower states in our DFT code, 6 runs (281 atoms): 528 to 1,360 s each on 32 vCPUs (AMD EPYC, AMD EPYC 9755, Intel Xeon).", "HISS single point with a search for lower states in our DFT code, 3 runs (281 atoms): 459 to 1,046 s each on 32 vCPUs (AMD EPYC, Intel Xeon).", "HISS single point with a search for lower states in our DFT code (280 atoms): 70 s on one H200.", "TASK single point with a search for lower states in our DFT code, 4 runs (280 to 281 atoms): 89 to 388 s each on 16 vCPUs (AMD EPYC, AMD EPYC 9755, Intel Xeon 6975P-C, Intel Xeon Platinum 8488C).", "HSE06 relaxation in our DFT code (560 atoms): 70 s on one H200.", "HSE06 relaxation in our DFT code, 3 runs (561 atoms): 29 to 92 s each on one H100."]}